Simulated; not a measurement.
{"formula": "HgZnNiF6", "space_group": "P-31c", "property": "effective masses", "method": {"name": "r²SCAN+U without spin–orbit coupling or phonons, as the bare bands' conductivity masses, averaged over each edge's carriers at 300 K", "program": "The DFT code and BoltzTraP2 26.3.1"}, "notes": ["A carrier's mass is the harmonic mean over directions.", "The distance to the next band is the least at one k-point, among the states within 0.1 eV of the edge.", "Spin–orbit coupling on its heavy atoms can change the masses markedly.", "The moments are held in their order, which a real crystal may have lost at 300 K. Another order, even of nearly the same energy, can halve or double a heavy mass.", "These masses can depend strongly on the U, and with the same U two codes differed by a quarter in one of our tests. Real carriers in such a crystal may hop as small polarons, which are left out.", "Coordinates of k are in the reciprocal axes of the conventional cell.", "The remaining notes are on the crystal's structure and ground state.", "In our tests on five chlorides and bromides, the gap in r²SCAN with a U was up to 1.5 eV too narrow. We have tested no fluoride, whose gap may be several eV too narrow.", "r²SCAN+U can choose the wrong magnetic order, or give one to a crystal that really has none."], "caution": "Some of these results are doubtful; see the notes after them.", "values": {"electron_mass_mₑ": 0.49, "electron_density_of_states_mass_mₑ": 0.48, "effective_density_of_conduction_states_at_300_K_per_cm3": 8.4e+18, "conduction_bottom_at": "Γ", "distance_to_the_next_conduction_band_of_its_spin_eV": 1.31, "hole_mass_mₑ": 7.4, "hole_masses_by_direction_mₑ": {"in the ab plane": 7.5, "along c": 7.1}, "hole_density_of_states_mass_mₑ": 8.4, "effective_density_of_valence_states_at_300_K_per_cm3": 6.1e+20, "valence_top_at": "near k = (0, 0, 0.33)", "distance_to_the_next_valence_band_of_its_spin_eV": 0.0}, "structure": {"cell": {"a": 5.277, "c": 9.729}, "sites": [["Hg", "2b", 0, 0, 0], ["Zn", "2c", "1/3", "2/3", 0.25], ["Ni", "2d", "2/3", "1/3", 0.25], ["F", "12i", 0.0032, 0.3599, 0.6384]], "relaxed_in": "r²SCAN+U (U = 2.4 eV on Ni)", "starting_structure": "a calculated one from the Alexandria database"}, "ground_state": {"method": "r²SCAN+U", "program": "dft", "energy_above_hull_meV_per_atom": 22, "magnetic_order": "antiferromagnetic", "kind_of_order_is_decided_in_this_method": false}, "notes_on_the_results": {"notes": ["The remaining notes are on the crystal's structure and ground state.", "The magnetic order is undecided, since the lowest states are too close to rank with confidence.", "The gap depends on the order: in r²SCAN+U and on the same k-points, another state, with a net moment of 2.0 μB per formula unit, has a gap that is 0.05 eV narrower."], "on_the_method": {"known_error": "We have no test on magnets or on bands as narrow as its holes', whose masses depend strongly on the functional and the U, and whose real carriers often hop as small polarons."}}, "run_times": {"this_property": ["r²SCAN+U single point with band energies, 6 runs (18 atoms, 196 k-points, spin-polarised): from 16 s (bands at 87 k-points) to 3.6 min (bands at 320 k-points) on 16 vCPUs, summing to 5.5 min.", "BoltzTraP2, band interpolation and Boltzmann transport (18 atoms, 16 bands, 128 irreducible k-points): 9 s on 4 vCPUs (Intel Xeon).", "Together these used 89 vCPU-minutes."]}}